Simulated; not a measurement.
{"formula": "Tl2MnIn2Cl6", "space_group": "C2/m", "property": "magnetic ordering temperature, exchange couplings and magnons", "method": {"name": "r²SCAN+U+rVV10 (U = 1.7 eV on Mn) fit to collinear orders' energies, with a classical Monte Carlo", "program": "The DFT code and UppASD 6.0.2", "known_error": "On oxides and fluorides with a U it was mostly too low, and came within a quarter of the measured ordering temperature for 7 of 9 in our first test but only 1 of 11 in a second, where it gave 0.1 to 2 times the measured one, and it was far too high for a ferromagnetic iodide."}, "notes": ["The couplings are from the energies of collinear orders, with the relaxed crystal held. 10 runs were made, in cells of up to 22 atoms. The k-meshes have 16 to 20 points.", "The Curie–Weiss temperature is much rougher than an ordering temperature, and can have the wrong sign where couplings compete.", "With the same couplings, quantum spins S would have mean-field and Curie–Weiss temperatures (S + 1)/S times as large as these classical ones.", "With a U the couplings and magnons may still be too strong. Classical spins order too low, which can hide that in the temperature.", "The values leave out spin–orbit coupling.", "The remaining notes are on the crystal's structure and ground state.", "In our tests on five chlorides and bromides, the gap in r²SCAN with a U was up to 1.5 eV too narrow.", "r²SCAN+U+rVV10 can choose the wrong magnetic order, or give one to a crystal that really has none."], "caution": "Some of these results are doubtful; see the notes after them.", "structure": {"cell": {"a": 8.2, "b": 11.595, "c": 7.258, "beta": 104.96}, "sites": [["Tl", "4g", 0, 0.2017, 0], ["Mn", "2c", 0, 0, 0.5], ["In", "4h", 0, 0.3562, 0.5], ["Cl", "4i", 0.1645, 0, 0.2437], ["Cl", "8j", 0.1952, 0.1549, 0.6887]], "relaxed_in": "r²SCAN+U+rVV10 (U = 1.7 eV on Mn)", "starting_structure": "a calculated one from the Alexandria database"}, "values": {"neel_temperature_K": null}, "ground_state": {"method": "r²SCAN+U+rVV10", "program": "dft", "energy_above_hull_meV_per_atom": 68, "magnetic_order": "antiferromagnetic"}, "notes_on_the_results": {"notes": ["The fit is too poor for any of the figures below to be given as a value. Such a misfit comes from couplings of more than two spins, from orbitals that are filled differently in different orders, or from longer couplings than could be fitted.", "They are fitted to E = −Σ J e·e over pairs of unit vectors, so a positive J favours parallel spins. There are 4 couplings, out to 9.4 Å, which take in those of longer bonds. Of the couplings, 3 are too small to tell from none, and taken as none. The fit misses the energies by 0.16 meV per spin, where those energies span 0.58 meV per spin. The spins are Mn 5.0 μB, by the orders' net moments.", "The chief couplings in meV, each with the first atom's number of such neighbours and how their spins lie: Mn–Mn −0.10 (4 at 9.37 Å, opposed).", "All of one atom's couplings add up to: Mn +0.40 meV. In such a sum each counts as positive where it favours this order. In the model, parallel spins lie 0.40 meV per spin above this order, with the structure held.", "In the model this order is stable against every small turn, so no spiral, canting or other order lies lower.", "In a classical Monte Carlo (UppASD) it orders at 0.66 K, against 1.5 K in mean field. In one direction its order has next to no stiffness, since its layers or chains are hardly coupled or since couplings cancel, and a lone layer or chain of such spins never quite orders. So the Monte Carlo's figure is only an estimate: the temperature at which the order spreads across the finite sample that was simulated, or across one of its layers. Whether and where the real crystal orders would depend on its anisotropy and on quantum fluctuations, which are left out. The Curie–Weiss temperature is −1.5 K for these classical spins.", "Magnons, by UppASD's linear spin-wave theory without anisotropy: their band is 0.16 meV wide, and long waves travel at 0.18 km/s in the fastest direction. The long waves' speed in the slowest direction couldn't be settled. But the long waves depend too much on distant couplings for that to be given as a value.", "The remaining notes are on the crystal's structure and ground state.", "The spins lie 7.1 Å or more apart and hardly couple, so they would be paramagnetic at all but the lowest temperatures."]}, "run_times": {"this_property": ["r²SCAN+U+rVV10 single point, 10 runs (22 atoms, spin-polarised): from 11 s to 20 s (both of those: 18 k-points) on 16 vCPUs (Intel Xeon), summing to 2.6 min.", "UppASD, classical Heisenberg Monte Carlo temperature scan with the model's ground state and spin waves (2 spins and 4 couplings per cell, supercells of some thousands of spins): 37 s on 16 vCPUs (AMD EPYC).", "Together these used 51 vCPU-minutes."]}}